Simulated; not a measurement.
{"formula": "Cu4AuGe", "space_group": "Imma", "property": "optical response and colour of a metal", "method": {"name": "r²SCAN", "program": "dft", "known_error": "In our tests on 21 metals, its reflectance near 633 nm missed the measured one by 4 percentage points in the median, but by 19 to 28 in copper, TiN and AuAl₂, and in an earlier test by 38 in VN."}, "notes": ["The spectrum is that of independent particles, without local fields or spin–orbit coupling. The free electrons' damping isn't calculated, but taken as 0.1 eV. The transitions between bands are smeared by 0.1 eV, and their lifetimes, which would smooth peaks and dips, are left out.", "A reflectance is a flat surface's at normal incidence, and the colour is that of its mirror reflection in daylight. They and ε are means over polarisations. The film is free-standing and has that mean ε, and the sunlight is AM1.5G. The sphere is far smaller than the wavelength, and a value for a range is a mean over photon energy.", "r²SCAN puts the filled d bands of Cu too high, so any transitions from them begin too low, in a true metal by some tenths of an eV.", "The lowest plasmon is taken as the first energy at which ε₁ rises through zero with an ε₂ under 2, or under 5 if that zero is sharp. The strongest peak of energy loss can lie far higher. Over 8 eV ε₁ often grazes zero, so the plasmon can be many eV wide, and another zero could have counted. Its energy hasn't been tested against measurement."], "structure": {"cell": {"a": 4.385, "b": 15.903, "c": 4.606}, "sites": [["Cu", "8h", 0, 0.0836, 0.449], ["Cu", "8h", 0, 0.1594, 0.9367], ["Au", "4e", 0, 0.25, 0.4505], ["Ge", "4a", 0, 0, 0]], "relaxed_in": "r²SCAN", "starting_structure": "a calculated one from the Alexandria database"}, "values": {"unscreened_plasma_energy_of_free_electrons_eV": 6.89, "least_unscreened_plasma_energy_over_polarisations_eV": 6.3, "polarisation_of_plasmon_and_onset": "along a", "lowest_plasmon_eV": 13.44, "interband_onset_eV": null, "reflectance_percent": {"450 nm": 57, "550 nm": 63, "633 nm": 71, "650 nm": 72}, "permittivity_at_633_nm": {"ε1": -13, "ε2": 13}, "interband_ε2": {"0.5 eV": 77, "0.75 eV": 44, "1 eV": 40, "1.25 eV": 26, "1.5 eV": 19, "2 eV": 12, "3 eV": 9.4, "5 eV": 6.4}, "plasmonic_quality_−ε1/ε2_at_633_nm": 1.0, "colour_CIELAB": {"L*": 84, "a*": 1, "b*": 6, "C*": 6}, "sunlight_absorbed_by_an_opaque_piece_percent": 26, "daylight_through_a_10_nm_film_percent": 29, "width_of_hyperbolic_range_eV": 0.0, "absorption_of_a_small_sphere_in_water_um2_per_um3": {"400 to 700 nm": 20, "700 to 1350 nm": 2.7}, "mean_interband_ε2_from_800_to_2500_nm": 38}, "ground_state": {"method": "r²SCAN", "program": "dft", "energy_above_hull_meV_per_atom": 72, "magnetic_order": "none"}, "notes_on_the_results": {"notes": ["The free electrons' plasma energy is 6.89 eV (7.4 along a, 6.3 along b and 6.9 along c). The plasmon is given for light polarised along a, where the crystal conducts best. With the transitions between bands, the lowest plasmon lies at 13.44 eV, where that polarisation's ε₁ rises through zero and ε₂, with the free electrons' part, is 1.5.", "For light polarised along a, the ε₂ of the transitions between bands is already over 1 at 0.3 eV, the lowest energy that is looked at, so no onset is given. A clear window, in which it stays under 1 just above the plasmon, is looked for only where the plasmon lies under 5 eV.", "At 633 nm, depending on the polarisation, it reflects 74% along a, 66% along b and 72% along c, a contrast of 8 points.", "The absorption of a small sphere of it in water has no strong, clear peak between 0.5 and 5 eV, but rises to 78 μm² per μm³ by 5 eV. The sphere's plasmon needs ε₁ near −3.5 and a small ε₂."]}, "run_times": {"this_property": ["r²SCAN single point with independent-particle optics (12 atoms, 392 k-points, 196-point k-mesh for the optics, 163 bands, k·p interpolation between the k-points): 4.2 min on 4 vCPUs (Intel Xeon)."]}}